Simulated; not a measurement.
{"formula": "Tl2CS3", "space_group": "C2/c", "property": "orbital make-up of the electronic states", "method": {"name": "r²SCAN+rVV10, with Löwdin's projections of the states", "program": "our DFT code", "known_error": "In our tests on 61 crystals, our DFT code and VASP agreed within 0.05 eV on a centre and 1 point on a share nine times in ten, but another choice of orbitals often changes a share by 10 to 60% of itself, and typically moves a centre by 0.1 eV, or by 0.3 for an early metal's d and 0.7 for a metal's p."}, "notes": ["Our DFT code projects the states on free atoms' orbitals, made orthogonal by Löwdin's method, and our own script averages over energy, so counts and shares are approximate.", "A shell's centre is the mean energy of the middle 80% of its filled states, over all its element's atoms, and its marks are the means around their 10% and 90% points. Its count includes its share of the bonds, so a formally empty shell has one too.", "Energies are from the valence-band top, and states are counted down to −17 eV. A shell may have gaps between its marks, so its centre is a mean and needn't be a level. Weight in a distant band can pull a mark far out, and the centre too.", "The shares of the highest filled and the lowest empty state are means over any states that are degenerate with them. Those within 0.3 eV can differ, since a flatter band nearby can outweigh that state.", "The rest of the states lies in shells that aren't named, such as most elements' outer s, or in no orbital, as between the atoms.", "These states are calculated without spin–orbit coupling, which would split Tl 6p.", "The remaining notes are on the crystal's structure and ground state.", "The gap in r²SCAN+rVV10 is typically 20 to 30% too narrow, by our tests."], "caution": "The crystal's structure or ground state is in some doubt; see the notes after the results.", "values": {"filled_shells": {"Tl 6s": {"electrons_per_atom": 1.9, "centre_eV": -4.07, "lower_mark_eV": -6.2, "upper_mark_eV": -0.7}, "Tl 6p": {"electrons_per_atom": 1.0, "centre_eV": null, "lower_mark_eV": null, "upper_mark_eV": -0.7}, "C 2p": {"electrons_per_atom": 3.1, "centre_eV": null, "lower_mark_eV": null, "upper_mark_eV": -3.3}, "S 3p": {"electrons_per_atom": 4.3, "centre_eV": -2.57, "lower_mark_eV": -6.8, "upper_mark_eV": -0.3}}, "shares_within_0.3_eV_of_the_valence_band_top_percent": {"S 3p": 81, "Tl 6s": 12, "Tl 6p": 4, "C 2p": 1, "the rest": 1}, "shares_within_0.3_eV_of_the_conduction_band_bottom_percent": {"C 2p": 40, "S 3p": 30, "Tl 6p": 22, "Tl 6s": 1, "the rest": 7}, "shares_of_the_highest_filled_state_percent": {"S 3p": 77, "Tl 6s": 19, "Tl 6p": 2, "C 2p": 1, "the rest": 1}, "shares_of_the_lowest_empty_state_percent": {"C 2p": 39, "Tl 6p": 29, "S 3p": 24, "the rest": 8}}, "structure": {"cell": {"a": 11.363, "b": 6.228, "c": 9.117, "beta": 118.25}, "sites": [["Tl", "8f", 0.1614, 0.3239, 0.1299], ["C", "4e", 0, 0.9544, 0.25], ["S", "4e", 0, 0.6782, 0.25], ["S", "8f", 0.1127, 0.0936, 0.4212]], "relaxed_in": "r²SCAN+rVV10", "starting_structure": "a calculated one from the Materials Project"}, "ground_state": {"method": "r²SCAN+rVV10", "program": "our DFT code", "energy_above_hull_meV_per_atom": 90, "magnetic_order": "none"}, "notes_on_the_results": {"notes": ["Part of Tl 6p lies far down, among the s bands, which pull its lower mark down to −13.1 eV, and can pull its centre too, which comes out at −4.03 eV, so neither is given as a value.", "Part of C 2p lies far down, among the s bands, which pull its lower mark down to −13.2 eV, and can pull its centre too, which comes out at −7.36 eV, so neither is given as a value.", "The remaining notes are on the crystal's structure and ground state.", "The crystal's relaxation moved far from the starting structure."]}, "run_times": {"this_property": ["Our DFT code, r²SCAN+rVV10 single point with density of states (12 atoms, 5×5×5 k-mesh, 11×11×11 k-mesh for the density of states): 36 s on 16 vCPUs (AMD EPYC)."]}}